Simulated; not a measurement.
{"reaction": "[Cu(H₂O)₆]³⁺ + e⁻ ⇌ [Cu(H₂O)₆]²⁺", "what": "Reduction of Cu(III) with only water's ligands, at a net charge of +3, to Cu(II), with no proton", "about": "An equilibrium in water at 25 °C and infinite dilution, of the sort that decides what wet etches, cleans and polishes dissolve and keep in solution. A complex here has one central atom, and is given in its lowest form found, with whatever number of bound waters that has. Ions and ligands are crossed to fill series, so many of these species would really precipitate, polymerise or react further, or form too slowly to be seen, and none of that is considered.", "series": ["Reduction of M(III) with only water's ligands, at a net charge of +3, to M(II), with no proton", "Reduction of Cu(III) with only water's ligands, at a net charge of q, to Cu(II), with no proton"], "method": {"solvent": "There are two models of the water, both inside a continuum. The fuller one gives each solute 12 explicit outer waters, beyond any that are bound to its centre. The other has no outer waters. The continuum has no hydrogen bonds, and hydrates small or highly charged ions too weakly, so without outer waters a reaction that neutralises charge is often too favourable by many powers of ten.", "structures": "The learned potential OrbMol-v2, with a cheap continuum and corrections from DFT, searched the number of bound waters, the donors, the protons' places, the shape and the conformation. The lowest forms were then relaxed in B3LYP-D4 by PySCF, in C-PCM water with SMD's radii, with def2-SVP on H to F, def2-TZVP on heavier atoms (less the main groups' f functions), and diffuse functions on N, chalcogens and halogens. They were ranked by their free energy in ωB97M-V, the main method, less 8 kJ/mol for each bound water, which is our estimate of its gain from outer waters. The lowest was given outer waters, as were any close second and any likely form with one or two more bound waters, which may last only among outer ones. The lowest of those was then taken, by that method and the potential's vibrations, or by DFT's own where those were in doubt. It's used in every method. The model with no outer waters uses the form from which that cluster was begun, which needn't be its own lowest. Except under its clusters, a species is described below as it is with no outer waters.", "outer_waters": "The learned potential searched about 250 arrangements of the outer waters on that form, and B3LYP-D4 relaxed the whole of the likeliest cluster in which the solute keeps its protons and ligands. Its vibrations are from one-sided differences of DFT's forces, less the potential's estimate of their anharmonic error. A solute X has the chemical potential of X(H₂O)₁₂, less that of (H₂O)₁₂ at a twelfth of the liquid's concentration. One minimum so stands for the liquid's many arrangements. Bound waters may come off as it relaxes, which leaves more than 12 outer ones, and those further ones are subtracted at water's own chemical potential. The solute's conformation isn't searched again among the waters, so it may keep an inner hydrogen bond that they would really open. A free ligand, or an ion with only water's ligands, usually has the mean of two or three independent searches. Any CCSD(T) value with outer waters is ωB97M-V's, plus what CCSD(T) changes in the reaction without them, in which each proton is for this counted as H₃O⁺ less H₂O. There is none if a species has another form among the waters.", "free_energies": "All methods share the terms for nuclear motion: a rigid rotor with B3LYP-D4's unscaled harmonic vibrations, from differences of its forces, with Grimme's free-rotor entropy for modes under about 100 cm⁻¹. Small imaginary wavenumbers, which waters' nearly free turns often give, count as real. The terms include the spin's multiplicity and the symmetry number, which for a complex and its clusters is that of its donors on the nearest ideal polyhedron, halved if it's chiral and its ligand isn't. A linear complex has the whole molecule's, if that is larger. Other forms, conformers and orbital degeneracy aren't counted. Solutes are at 1 mol/L, and water is the pure liquid.", "energies": "Final energies are single points by PySCF, in the def2-TZVPD basis with density fitting, in SMD's continuum of water at 25 °C, with SMD18's radii for Br and I and at least 2 Å for each metal. Elements past Kr have def2's scalar-relativistic core potentials, and there is no other relativity, no spin–orbit coupling and no counterpoise correction. The second continuum is C-PCM, with 1.2 times the van der Waals radii (1.32 Å for H, and at least 2.4 Å for metals) and no surface tensions. The values in a vacuum are on the same structures. There most ions with two or more negative charges don't bind their last electrons, which only the basis holds in. Open shells are unrestricted. Several fillings of the centre's open shell were tried where its levels lie close.", "water": "With outer waters, a water molecule's chemical potential is the step from (H₂O)₁₂ to (H₂O)₁₃, by the means of about 16 searches of each. Without them, it's that of one molecule in the continuum, at 55.34 mol/L.", "protons": "With outer waters, the proton's chemical potential is calculated, as the step from (H₂O)₁₂ to H⁺(H₂O)₁₂. Without them it isn't calculated: its hydration free energy is −1112.5 kJ/mol, which Tissandier and colleagues derived from measurements (as given by Kelly, Cramer and Truhlar, J. Phys. Chem. B 111, 408).", "electrons": "The electron is at the standard hydrogen electrode, with H₂ gas at 1 bar calculated in the same method.", "properties": "Charges, spins and Wiberg's bond orders are of ωB97M-V's orbitals in SMD, in intrinsic atomic orbitals that are built on the free atoms' Hartree–Fock orbitals. The frontier levels are that calculation's too, where the lowest empty one is often a diffuse state, and the dipole is about the centre of mass.", "tests": "Of 464 species that were searched again with twice the starts, 13 came out over 14 kJ/mol lower with outer waters, which is 2.5 powers of ten in a constant, and 13 as much higher. The largest fall was 25 kJ/mol. Of 925 searches of outer waters on ions that had several, 1 ended over 25 kJ/mol above their middle one, or the lower of two. Such a stray is left out, but wouldn't be noticed in a complex with a ligand, which nearly always has only one. In 189 reactions with no outer waters, ωB97M-V/def2-QZVPPD was 2.9 kJ/mol from the main method on average (4.2% of their free energies' mean size). In 189 reactions with no outer waters, ωB97M-V by Psi4 was 0.9 kJ/mol from the main method on average (1.3% of their free energies' mean size).", "runs": "The runs below include those on rival forms, whose warnings needn't apply to the forms that are used."}, "doubts": ["Some of these results are doubtful; see the notes after them."], "results": [{"model": "with 12 outer waters", "equation": "[Cu(H₂O)₆]³⁺ + e⁻ ⇌ [Cu(H₂O)₆]²⁺", "known_error": "Against 76 potentials that were measured, or follow from measured constants, ωB97M-V's values with 12 outer waters were 0.20 V off on average (34% of their mean size), with a mean error of +0.12. The other methods' average misses were: PBE0-D3(BJ) 0.19, r²SCAN-D4 0.31, CCSD(T) 0.08 (on 12). Between like-charged cases that differ only in the ion or the ligand, the 104 changes were off by 35% of their measured mean size, and 96% of the 83 of 0.2 V or more had the right sign. Within one oxidation state, the 46 changes were off by 14% of their measured mean size, and 100% of the 35 of 0.2 V or more had the right sign. The check of ωB97M-V, whose marks were 0.3 V, 50% and 85%, was passed. For the 11 with this case's charges, the mean error was +0.10, with a standard deviation of 0.11. For the 47 with only water's ligands, the mean error was +0.14, with a standard deviation of 0.27. Too few have this ion to give an error for those.", "scatter": "Independent searches of one solute's outer waters scatter by about 6 kJ/mol, which here is a standard deviation of about 0.07 in the value.", "standard potential against the hydrogen electrode, in V": {"ωB97M-V": 2.74, "PBE0-D3(BJ)": 2.57, "r²SCAN-D4": 1.73}, "agreement": "The 3 methods agree in sign, and span 1.01, or 37% of ωB97M-V's value. They share the structures and the model of the water, whose errors aren't in that spread."}, {"model": "with no outer waters", "equation": "[Cu(H₂O)₆]³⁺ + e⁻ ⇌ [Cu(H₂O)₆]²⁺", "known_error": "Against 76 potentials that were measured, or follow from measured constants, ωB97M-V's values with no outer waters were 0.47 V off on average (83% of their mean size), with a mean error of +0.43. The other methods' average misses were: PBE0-D3(BJ) 0.36, r²SCAN-D4 0.27, LC-ωPBE-D3(BJ) 0.44, CCSD(T) 0.29 (on 12). Between like-charged cases that differ only in the ion or the ligand, the 104 changes were off by 29% of their measured mean size, and 99% of the 83 of 0.2 V or more had the right sign. Within one oxidation state, the 46 changes were off by 18% of their measured mean size, and 100% of the 35 of 0.2 V or more had the right sign. The check of ωB97M-V, whose marks were 0.3 V, 50% and 85%, was missed. For the 11 with this case's charges, the mean error was +0.71, with a standard deviation of 0.29. For the 47 with only water's ligands, the mean error was +0.43, with a standard deviation of 0.37. Too few have this ion to give an error for those.", "standard potential against the hydrogen electrode, in V": {"ωB97M-V": 3.8, "PBE0-D3(BJ)": 3.44, "r²SCAN-D4": 2.65, "LC-ωPBE-D3(BJ)": 3.63}, "agreement": "The 4 methods agree in sign, and span 1.15, or 30% of ωB97M-V's value. They share the structures and the model of the water, whose errors aren't in that spread.", "in_another_continuum": {"ωB97M-V in C-PCM": 4.52}}], "free_energy's_parts_kJ_per_mol, with H₂ as the reductant": {"ωB97M-V energy in a vacuum": -318.6, "ωB97M-V SMD solvation": 1106.3, "the protons' cited hydration": -1112.5, "B3LYP-D4 nuclear motion, with spin and symmetry": -42.2, "total with no outer waters": -367.1, "ωB97M-V change to the model with outer waters": 102.7, "total with 12 outer waters": -264.4}, "species": [{"species": "[Cu(H₂O)₆]³⁺", "spin": "triplet", "spins_tried": ["singlet", "triplet"], "ωB97M-V_⟨S²⟩": 2.007, "coordination_number": 6, "shape": "octahedral", "bonds_to_the_centre": [{"donor": "H₂O", "B3LYP-D4_lengths_Å": [1.998, 1.999, 1.999, 2.0, 2.001, 2.001], "ωB97M-V_bond_orders": [0.26, 0.26, 0.26, 0.26, 0.26, 0.26]}], "ωB97M-V_charges_e": {"Cu": 1.8, "H₂O, on average": 0.2}, "ωB97M-V_spin_on_the_centre": 1.12, "most_positive_proton": {"on": "O", "ωB97M-V_charge_e": 0.46, "B3LYP-D4_bond_length_Å": 0.977}, "ωB97M-V_levels_eV": {"highest filled": -12.891, "lowest empty": -4.329}, "ωB97M-V_dipole_D": 0.04, "ωB97M-V_SMD_solvation_energy_kJ_per_mol": -2026.1, "B3LYP-D4_zero_point_energy_kJ_per_mol": 401.8, "B3LYP-D4_symmetric_stretch_of_the_bonds_to_the_centre_cm⁻¹": 407, "symmetry_number": 24, "searched": {"relaxations by the learned potential": 660, "constitutions ranked by DFT": 17, "forms that DFT began to relax": 16}, "B3LYP-D4_harmonic_wavenumbers_cm⁻¹": "43 62 91 116 122 132 145 170 176 182 187 213 220 225 242 329 331 407 431 436 437 631 635 642 673 677 694 742 754 768 773 785 790 1573 1575 1580 1582 1583 1585 3655 3659 3660 3665 3668 3683 3736 3737 3741 3742 3742 3742", "B3LYP-D4_atoms_Å": "Cu 0.000 0.000 0.000; O 1.190 0.971 1.283; O 0.575 1.257 -1.446; O 1.438 -1.250 -0.607; O -0.440 -1.270 1.478; O -1.297 -0.975 -1.170; O -1.473 1.268 0.466; H 1.814 1.550 0.802; H 1.745 0.358 1.803; H 0.745 0.797 -2.291; H -0.128 1.909 -1.636; H 1.639 -1.908 0.086; H 2.280 -0.786 -0.784; H -1.260 -1.762 1.276; H -0.608 -0.811 2.325; H -1.838 -0.363 -1.706; H -0.822 -1.540 -1.810; H -2.318 0.812 0.642; H -1.260 1.758 1.285", "its_clusters_with_outer_waters": [{"hydrogen_bonds_given_to_the_outer_waters": 12, "hydrogen_bonds_taken_from_them": 1, "ωB97M-V_charge_on_them_e": 1.1, "B3LYP-D4_bonds_to_the_centre_Å": {"H₂O": [1.994, 1.997, 1.997, 2.002, 2.003, 2.004]}, "ωB97M-V_chemical_potential_less_that_with_no_outer_waters_kJ_per_mol": -122.1}], "the_first_cluster's_B3LYP-D4_atoms_Å": "Cu 0.000 0.000 0.000; O 1.277 1.073 1.098; O 0.442 1.186 -1.552; O 1.421 -1.303 -0.543; O -0.445 -1.175 1.562; O -1.288 -1.074 -1.078; O -1.423 1.312 0.493; H 2.041 1.410 0.533; H 1.704 0.561 1.843; H 0.740 0.690 -2.368; H -0.360 1.710 -1.828; H 1.750 -1.797 0.255; H 2.216 -0.893 -0.989; H -1.358 -1.560 1.468; H -0.432 -0.672 2.445; H -2.027 -0.516 -1.490; H -0.831 -1.533 -1.832; H -2.330 0.902 0.613; H -1.207 1.767 1.352; O -0.269 0.067 3.843; H -0.489 0.996 3.612; H 0.711 0.037 3.866; O -0.174 -2.351 -3.199; H -0.842 -2.641 -3.841; H 0.328 -3.152 -2.973; O -1.691 2.619 -2.379; H -1.894 3.364 -1.791; H -1.607 3.008 -3.264; O 3.363 1.921 -0.260; H 3.476 1.231 -0.955; H 3.186 2.744 -0.742; O -3.841 0.243 0.691; H -3.672 -0.675 1.011; H -4.479 0.637 1.305; O 2.411 -0.261 3.125; H 3.304 -0.001 3.395; H 2.479 -1.172 2.758; O -3.264 0.339 -2.037; H -3.709 0.424 -1.168; H -2.835 1.210 -2.192; O 3.406 -0.225 -1.957; H 2.850 -0.184 -2.771; H 4.184 -0.761 -2.175; O 1.327 -0.126 -3.693; H 1.200 0.264 -4.571; H 0.814 -0.969 -3.677; O 1.985 -2.591 1.745; H 2.282 -3.512 1.811; H 1.028 -2.591 1.938; O -2.928 -2.239 1.417; H -3.222 -2.674 2.234; H -3.031 -2.906 0.719; O -0.924 2.574 2.821; H -0.178 3.194 2.767; H -1.662 3.092 3.180"}, {"species": "[Cu(H₂O)₆]²⁺", "spin": "doublet", "spins_tried": ["doublet"], "ωB97M-V_⟨S²⟩": 0.751, "coordination_number": 6, "shape": "octahedral", "bonds_to_the_centre": [{"donor": "H₂O", "B3LYP-D4_lengths_Å": [2.022, 2.025, 2.027, 2.028, 2.302, 2.309], "ωB97M-V_bond_orders": [0.18, 0.18, 0.18, 0.18, 0.07, 0.07]}], "ωB97M-V_charges_e": {"Cu": 1.49, "H₂O, on average": 0.09}, "ωB97M-V_spin_on_the_centre": 0.81, "most_positive_proton": {"on": "O", "ωB97M-V_charge_e": 0.442, "B3LYP-D4_bond_length_Å": 0.973}, "ωB97M-V_levels_eV": {"highest filled": -11.1, "lowest empty": -1.126}, "ωB97M-V_dipole_D": 3.8, "ωB97M-V_SMD_solvation_energy_kJ_per_mol": -919.8, "B3LYP-D4_zero_point_energy_kJ_per_mol": 385.2, "B3LYP-D4_symmetric_stretch_of_the_bonds_to_the_centre_cm⁻¹": 373, "symmetry_number": 24, "searched": {"relaxations by the learned potential": 264, "constitutions ranked by DFT": 8, "forms that DFT began to relax": 6}, "other_forms": [{"form": "[Cu(H₂O)₅]²⁺", "spin": "doublet", "shape": "square pyramidal", "donors": {"H₂O": 5}, "free_energy_above_it_with_no_outer_waters_kJ_per_mol": {"ωB97M-V": 5.5, "PBE0-D3(BJ)": 2.9, "r²SCAN-D4": 5.8, "LC-ωPBE-D3(BJ)": -0.2}}, {"form": "[Cu(H₂O)₄]²⁺", "spin": "doublet", "shape": "square planar", "donors": {"H₂O": 4}, "free_energy_above_it_with_no_outer_waters_kJ_per_mol": {"ωB97M-V": 33.1, "PBE0-D3(BJ)": 29.0, "r²SCAN-D4": 35.6, "LC-ωPBE-D3(BJ)": 23.6}}], "B3LYP-D4_harmonic_wavenumbers_cm⁻¹": "23i 51 75 76 89 93 99 109 116 127 140 146 168 176 179 189 199 218 305 309 373 390 392 405 415 497 503 518 525 637 658 678 700 1572 1575 1575 1578 1580 1582 3730 3732 3734 3736 3763 3763 3804 3805 3805 3809 3840 3841", "B3LYP-D4_atoms_Å": "Cu 0.000 0.000 0.000; O 0.685 1.268 1.423; O 2.115 -0.189 -0.890; O -0.692 -1.271 -1.412; O -0.298 1.597 -1.212; O 0.341 -1.538 1.278; O -2.110 0.199 0.915; H 1.148 2.044 1.064; H -1.235 1.751 -1.424; H -0.480 -1.940 1.610; H -2.271 1.051 1.351; H 2.272 -1.020 -1.365; H -1.284 -0.848 -2.057; H -1.193 -2.022 -1.050; H 1.310 0.848 2.039; H 2.835 -0.133 -0.242; H -2.848 0.096 0.293; H 0.154 1.518 -2.070; H 0.851 -2.267 0.887", "its_clusters_with_outer_waters": [{"hydrogen_bonds_given_to_the_outer_waters": 12, "hydrogen_bonds_taken_from_them": 5, "ωB97M-V_charge_on_them_e": 0.58, "B3LYP-D4_bonds_to_the_centre_Å": {"H₂O": [2.018, 2.023, 2.03, 2.035, 2.403, 2.435]}, "ωB97M-V_chemical_potential_less_that_with_no_outer_waters_kJ_per_mol": -25.5}, {"hydrogen_bonds_given_to_the_outer_waters": 12, "hydrogen_bonds_taken_from_them": 4, "ωB97M-V_charge_on_them_e": 0.6, "B3LYP-D4_bonds_to_the_centre_Å": {"H₂O": [1.963, 1.994, 2.066, 2.082, 2.33, 2.508]}, "ωB97M-V_chemical_potential_less_that_with_no_outer_waters_kJ_per_mol": -27.8}, {"hydrogen_bonds_given_to_the_outer_waters": 12, "hydrogen_bonds_taken_from_them": 4, "ωB97M-V_charge_on_them_e": 0.62, "B3LYP-D4_bonds_to_the_centre_Å": {"H₂O": [2.004, 2.019, 2.022, 2.033, 2.425, 2.428]}, "ωB97M-V_chemical_potential_less_that_with_no_outer_waters_kJ_per_mol": -25.9}], "the_first_cluster's_B3LYP-D4_atoms_Å": "Cu 0.000 0.000 0.000; O 0.526 1.273 1.491; O 2.285 -0.179 -0.722; O -0.543 -1.228 -1.530; O -0.313 1.638 -1.146; O 0.258 -1.586 1.221; O -2.322 0.202 0.705; H 1.252 1.906 1.218; H -0.896 1.423 -1.912; H -0.615 -1.926 1.547; H -2.385 1.088 1.126; H 2.403 -1.016 -1.213; H -0.977 -0.690 -2.239; H -1.236 -1.889 -1.252; H 0.917 0.765 2.251; H 2.928 -0.164 0.022; H -2.971 0.167 -0.030; H 0.542 1.969 -1.524; H 0.737 -2.371 0.823; O 2.217 2.247 -1.849; H 2.416 1.304 -1.616; H 2.590 2.411 -2.728; O 3.808 0.430 1.506; H 4.775 0.424 1.566; H 3.548 1.368 1.342; O -2.575 -2.819 -0.803; H -2.650 -3.741 -1.092; H -2.570 -2.830 0.183; O 1.815 -2.492 -2.186; H 0.909 -2.108 -2.177; H 1.980 -2.809 -3.087; O 1.788 -0.374 3.248; H 1.338 -1.044 2.694; H 2.624 -0.187 2.765; O -3.911 -0.485 -1.484; H -3.626 -1.416 -1.331; H -4.877 -0.501 -1.549; O 2.596 2.804 0.831; H 2.585 2.862 -0.149; H 2.656 3.725 1.182; O -2.289 -2.200 1.838; H -2.705 -2.390 2.692; H -2.482 -1.252 1.615; O 1.516 -3.705 0.231; H 2.366 -3.844 0.676; H 1.744 -3.416 -0.685; O -1.879 2.549 2.076; H -1.946 3.377 1.577; H -0.957 2.239 1.933; O 2.731 5.307 1.938; H 2.022 5.904 1.651; H 3.550 5.788 1.740; O -1.941 0.538 -3.027; H -2.068 0.623 -3.983; H -2.802 0.248 -2.637"}], "notes_on_the_results": {"doubts": ["[Cu(H₂O)₆]³⁺: At least one search of its outer waters ended over 25 kJ/mol above the lowest, and isn't counted.", "[Cu(H₂O)₆]³⁺: Other clusters with outer waters were dropped as DFT relaxed them (in 5 attempts, a hydroxide or hydronium ion split off), so any that lasted may be untypical."]}, "run_times": ["a search by a learned potential (OrbMol-v2, with a cheap continuum), with single points by B3LYP-D4 in C-PCM water in PySCF, 5 runs (3 to 19 atoms): 18 to 197 s each on 8 vCPUs (AMD EPYC).", "relaxation of the likeliest forms by B3LYP-D4 in C-PCM water, in PySCF, 4 runs (19 atoms): 380 to 597 s each on 8 vCPUs (AMD EPYC).", "a search by a learned potential (OrbMol-v2, with a cheap continuum), with single points and forces by B3LYP-D4 in C-PCM water in PySCF, 3 runs (19 atoms): 157 to 230 s each on 8 vCPUs (AMD EPYC).", "relaxation of the likeliest forms by B3LYP-D4 in C-PCM water, in PySCF (3 atoms): 17 s on 4 vCPUs (AMD EPYC).", "vibrations by B3LYP-D4 in C-PCM water, in PySCF, 2 runs (2 to 3 atoms): 5 to 7 s each on 4 vCPUs (AMD EPYC).", "def2-TZVPD single points in PySCF, in four functionals in SMD water, and in ωB97M-V also in C-PCM and a vacuum, 13 runs (2 to 19 atoms): 5 to 1,192 s each on 4 vCPUs (AMD EPYC, Intel Xeon).", "vibrations by B3LYP-D4 in C-PCM water, in PySCF, 4 runs (13 to 19 atoms): 98 to 415 s each on 16 vCPUs (AMD EPYC, Intel Xeon).", "a search of outer waters by a learned potential (OrbMol-v2, with a cheap continuum), 7 runs (55 atoms): 732 to 1,660 s each on 32 vCPUs (AMD EPYC, Intel Xeon).", "relaxation with outer waters by B3LYP-D4 in C-PCM water, in PySCF, 7 runs (55 atoms): 981 to 2,780 s each on 16 vCPUs (AMD EPYC).", "vibrations with outer waters by B3LYP-D4 in C-PCM water, in PySCF, 15 runs (55 atoms): 1,742 to 2,338 s each on 32 vCPUs (AMD EPYC, Intel Xeon).", "def2-TZVPD single points in PySCF, in three functionals in SMD water, 5 runs (55 atoms): 1,244 to 1,800 s each on 16 vCPUs (AMD EPYC, Intel Xeon).", "relaxation by B3LYP-D4 in C-PCM water, in PySCF (2 atoms): 17 s on 4 vCPUs (AMD EPYC)."]}